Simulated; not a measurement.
{"formula": "MgNi3C", "space_group": "Pm-3m", "property": "the elastic constants, and the bulk, shear and Young's moduli, in a hybrid", "method": {"name": "small strains in a hybrid, starting from the crystal as relaxed in r²SCAN0", "program": "dft", "run_in": "r²SCAN0", "in_general": "The crystal is strained slightly along each independent direction, in the hybrid that relaxed it and its own magnetic order. Each cell's atoms are relaxed on a coarse k-mesh, and r²SCAN's change of stress on a fine one corrects for that, except in a magnetic or correlated insulator, or where a strain nearly closes r²SCAN's gap. The moduli are Hill's means at 0 K. The DFT code relaxes the crystal and each strained cell's atoms, and gives the stresses. Our own scripts combine them and fit the constants.", "caveats": ["Those differ slightly, which adds to the error of any difference between the runs, and can by itself fail a check."]}, "caution": "Some of these results are doubtful; see the notes after them.", "structure": {"cell": {"a": 3.753}, "sites": [["Mg", "1a", 0, 0, 0], ["Ni", "3c", 0, 0.5, 0.5], ["C", "1b", 0.5, 0.5, 0.5]], "relaxed_in": "r²SCAN0", "starting_structure": "a calculated one from the Materials Project"}, "values": {"bulk_modulus_in_GPa": null, "shear_modulus_in_GPa": null, "Young's_modulus_in_GPa": null}, "notes_on_the_results": {"notes": ["There are no reliable elastic constants in r²SCAN0. A strained cell lies 60.0 meV per atom lower than it would if its stress were linear in the strain, so the stresses give no reliable elastic constants. That can happen where a strain lets an open shell's orbitals or spins settle into another state, or where the crystal is near an instability.", "A linear fit to the stresses all the same gives, in GPa, C₁₁ = 36.2, C₁₂ = 255, C₄₄ = 34.4 (atoms relaxed under strains of about 2%). By those the crystal would be mechanically unstable. These numbers may be far off, and don't count as results."]}, "run_times": {"this_calculation": ["r²SCAN relaxation in a fixed cell for the elastic constants, 4 runs (5 atoms, 18×18×18 k-mesh, spin-polarised, 1 step): 17 to 77 s each on 16 vCPUs (AMD EPYC), summing to 3.2 min.", "r²SCAN0 relaxation in a fixed cell for the elastic constants, 3 runs (5 atoms, 256 k-points, spin-polarised, 1 step): 2.4 to 7.3 min each on 16 vCPUs, summing to 13 min.", "r²SCAN single point for the elastic constants, 10 runs (5 atoms, spin-polarised): from 4 s (256 k-points) to 8 s (500 k-points) on 4 vCPUs (AMD EPYC), summing to 63 s.", "r²SCAN single point for the elastic constants, 2 runs (5 atoms, 18×18×18 k-mesh, spin-polarised): 40 to 48 s each on 4 vCPUs (AMD EPYC).", "r²SCAN single point for the elastic constants, 4 runs (5 atoms, 18×18×18 k-mesh, spin-polarised): 56 s to 1.9 min each on 16 vCPUs, summing to 4.8 min.", "r²SCAN0 single point for the elastic constants, 2 runs (5 atoms, 500 k-points, spin-polarised): 8.7 to 13 min each on 16 vCPUs (Intel Xeon).", "Together these used 12 vCPU-hours."]}}